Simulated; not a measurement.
{"property": "core-level binding energies and their shifts (XPS)", "surface": "bare Cu(111)", "species": "What this step leaves on the surface.", "step": "Dissociative adsorption, on bare Cu(111): SiH₄ dissociates at its bond to H", "equation": "SiH₄ → SiH₃* + H*", "notation": "A star marks what is bound to the surface.", "molecules": ["SiH₄, silane"], "structure_from": "r²SCAN+rVV10 in our DFT code relaxed it, after a search with a learned potential. In that functional the step's energy is -1.11 eV, where a negative one is downhill. That doesn't show that the step occurs, and the product may have lower forms.", "series": ["Core levels after a step on several surfaces: SiH₄ dissociates at its bond to H, changing the surface", "Core levels after a step on bare Cu(111): MH₄ dissociates at its bond to H, changing the central atom M", "Core levels after a step on bare Cu(111): SiL₄ dissociates at its bond to L, changing the ligand L", "Core levels after a step on bare Cu(111): a precursor of Si dissociates at its bond to H, changing the rest of the precursor", "Core levels after a step on bare Cu(111): SiH₄ loses one H after another, the first as it arrives from the gas, changing the number of ligands already lost"], "slab": "The slab was cut from the bulk crystal, with 4 atomic layers. The lowest 2 are held at the bulk's places. Here its cell has 64 Cu, Si and 4 H in all, on 0.88 nm², which makes 1.14 of the added species per nm².", "definition": "A binding energy is the energy that takes one electron out of that atom's core shell, with the other electrons relaxed and the nuclei held, as in the main line of an X-ray photoelectron spectrum (XPS). It counts from the Fermi level. For a shift from a gas, the clean face's work function is added. A shift is this line less the other, so that a positive one is a higher binding energy. Its initial-state part is the change in the depth of the shell's Kohn–Sham level without a hole, and its final-state part is the rest, which is negative where the hole is better screened. Satellites, multiplets and vibrations are left out.", "method": "Plane-wave PAW DFT in VASP 6.6.1, in r²SCAN, RPBE and PBEsol, all on that one structure, with a cutoff of 450 eV, real-space projectors, Gaussian smearing of 0.15 eV, a shifted 4×4 mesh, and the Coulomb kernel cut off across the vacuum. The PAW files are Cu, Si_GW and H. Each energy is the difference of two self-consistent total energies, with and without the hole (ΔSCF). The hole is spherical and has no spin, and the rest of the core is frozen. The runs have no spin. The electron goes to the Fermi level. Our own classical correction, for a charge and its mirror image with the calculated dipole, takes out the repulsion of the hole's periodic images. Charges are Bader's, from critic2, and count the hole's own. They're only a rough guide to a shift, since a hole makes its atom's basin swell, and the border between two atoms of one element moves easily. So a species' gain of Bader electrons overstates what the hole draws from the slab, most of all where its atom is bonded to the surface. A bond here is a distance within about 0.4 Å of the sum of two covalent radii. For H that is 0.3 Å, so a line's fragment may be named without an H that bridges to the surface.", "scale": "The calculation gives only differences, so each functional is made to match one measured line of each element, which no shift depends on: Si 2p3/2 at 107.1 eV in SiH4 gas (our estimate from the 107.3 eV that Ozaki et al., 2016 give for Si 2p, which we take for the doublet's centre); Cu 2p3/2 at 932.7 eV from the Fermi level in copper (as given by the X-Ray Data Booklet).", "known_errors": "Our lab check was on faces of metals, clean and with atoms or small molecules. r²SCAN missed 19 measured shifts of the substrate's own top atoms by 0.07 eV on average, or 20% of their mean size (RPBE by 0.06 eV and PBEsol by 0.06 eV), and by 0.1 at most, and had the right sign in 15 of the 15 of 0.2 eV or more. It missed 34 binding energies by 0.20 eV on average, or 0.05% (RPBE by 0.26 eV and PBEsol by 0.27 eV), and by 0.7 at most. In a change of those from one species or surface to another it missed by 0.29 eV, or 23% of the changes' mean size. That met our own marks. It had no case like this one, with such a species on this sort of substrate, so these values' errors may be larger. On the molecules by which we chose the PAW files, r²SCAN's shifts differed on average from those of all-electron PySCF, whose whole core relaxes, by 0.18 eV for Si (7%; 6 molecules; 0.11 eV in the final-state part alone) and 0.09 eV for Cu (16%; 3 molecules; 0.10 eV in the final-state part alone). In tests on Al, Cu or Ru, a line moved by 0.02 eV on average and 0.07 at most with the holes twice as far apart, at the same coverage (6 holes, in PBEsol); by 0.01 eV on average and 0.02 at most with a finer k-mesh (6 holes, in PBEsol); by 0.04 eV on average and 0.14 at most with a cutoff of 600 eV and exact projectors (6 holes, in r²SCAN). At the top of a tall species the holes' distance moved one by 0.11 eV. No thicker slab of a metal was tested. No shift of a surface species from a free molecule was checked against measurements, and such a one also has the error of the face's vacuum level. The lines are for this coverage, and include the field of the species in the other cells. In three PBEsol tests outside metals, a quarter of the coverage moved a line by 0.14 to 0.37 eV, or 14 to 27% of the species' change to the vacuum level. A line also depends on its structure: bonds 0.02 Å shorter moved one molecule's Hf 4f by 0.22 eV.", "substrate": {"about": "Its own lines are of a hole in a supercell of 64 atoms of the bulk crystal, at the slab's calculated lattice. The scales' crystals have lattices of their own, so even a pure metal's line can differ a little from the one that sets its scale.", "binding_energy_eV": {"Cu 2p3/2": {"r²SCAN": 932.8, "RPBE": 932.81, "PBEsol": 932.81}}, "clean_face's_work_function_eV": {"r²SCAN": 4.85, "RPBE": 4.61, "PBEsol": 4.92}, "work_function_with_the_species_in_r²SCAN_eV": 4.72}, "lines": [{"line": "Si 2p3/2", "atom": "Si1", "which_is": "Si in SiH3, bonded to 3 H, and to 3 Cu of the surface", "atoms_like_it_with_itself": 1, "bond_lengths_ang": {"H": [1.49, 1.49, 1.57], "surface Cu": [2.39, 2.4, 2.5]}, "height_over_the_clean_face's_outermost_heavy_atom_ang": 2.0, "binding_energy_eV": {"r²SCAN": 99.58, "RPBE": 99.65, "PBEsol": 99.65}, "shifts": [{"from": "free SiH4's Si bonded to 4 H", "eV": {"r²SCAN": -2.66, "RPBE": -2.84, "PBEsol": -2.53}, "initial-state_part_in_r²SCAN_eV": 0.85, "final-state_part_in_r²SCAN_eV": -3.51}], "in_r²SCAN": {"bader_charge_without_and_with_the_hole_e": [1.79, 0.87], "species'_gain_of_bader_electrons_with_the_hole": 0.92, "correction_for_the_hole's_images_already_included_eV": -0.02}}, {"line": "Cu 2p3/2", "atom": "Cu2", "which_is": "surface Cu bonded to H and 9 Cu, and to Si of the species", "atoms_like_it_with_itself": 2, "bond_lengths_ang": {"H": [1.75], "Cu": "2.48 to 2.59", "species Si": [2.5]}, "height_over_the_clean_face's_outermost_heavy_atom_ang": 0.1, "binding_energy_eV": {"r²SCAN": 932.92, "RPBE": 932.93, "PBEsol": 932.95}, "shifts": [{"from": "the substrate's own line", "eV": {"r²SCAN": 0.12, "RPBE": 0.12, "PBEsol": 0.14}, "initial-state_part_in_r²SCAN_eV": 0.14, "final-state_part_in_r²SCAN_eV": -0.02}], "in_r²SCAN": {"bader_charge_without_and_with_the_hole_e": [0.08, 0.59], "range_of_the_like_atoms'_initial-state_shifts_from_this_one_eV": [0.0, 0.1], "correction_for_the_hole's_images_already_included_eV": 0.0}}, {"line": "Cu 2p3/2", "atom": "Cu3", "which_is": "surface Cu bonded to H and 9 Cu", "atoms_like_it_with_itself": 2, "bond_lengths_ang": {"H": [1.71], "Cu": "2.49 to 2.55"}, "height_over_the_clean_face's_outermost_heavy_atom_ang": 0.0, "binding_energy_eV": {"r²SCAN": 932.71, "RPBE": 932.73, "PBEsol": 932.74}, "shifts": [{"from": "the substrate's own line", "eV": {"r²SCAN": -0.09, "RPBE": -0.08, "PBEsol": -0.07}, "initial-state_part_in_r²SCAN_eV": -0.13, "final-state_part_in_r²SCAN_eV": 0.04}], "in_r²SCAN": {"bader_charge_without_and_with_the_hole_e": [0.07, 0.56], "correction_for_the_hole's_images_already_included_eV": 0.0}}, {"line": "Cu 2p3/2", "atom": "Cu4", "which_is": "surface Cu bonded to 9 Cu, and to Si of the species", "atoms_like_it_with_itself": 1, "bond_lengths_ang": {"Cu": "2.48 to 2.57", "species Si": [2.4]}, "height_over_the_clean_face's_outermost_heavy_atom_ang": 0.0, "binding_energy_eV": {"r²SCAN": 932.92, "RPBE": 932.92, "PBEsol": 932.92}, "shifts": [{"from": "the substrate's own line", "eV": {"r²SCAN": 0.12, "RPBE": 0.11, "PBEsol": 0.11}, "initial-state_part_in_r²SCAN_eV": 0.14, "final-state_part_in_r²SCAN_eV": -0.02}], "in_r²SCAN": {"bader_charge_without_and_with_the_hole_e": [-0.06, 0.45], "correction_for_the_hole's_images_already_included_eV": 0.0}}], "agreement_of_the_functionals": {"shifts_whose_sign_they_agree_on": 3, "shifts_whose_sign_they_disagree_on": 0, "other_shifts_within_0.1_eV_of_zero_in_one_or_more": 1, "their_mean_span": "0.09 eV, or 12% of the shifts' mean size"}, "clean_face's_top_atoms'_binding_energies_in_r²SCAN_eV": ["Cu bonded to 9 Cu, 0.0 Å deep: 932.48", "Cu bonded to 12 Cu, 2.0 Å deep: 932.77"], "structure": {"about": "In Å, with z along the outward normal. The atoms with lines are numbered, and the rest of the species and the slab's nearest atoms follow.", "cell_ang": [[10.07, 0.0, 0.0], [-5.035, 8.721, 0.0], [0.0, 0.0, 20.0]], "atoms": ["Si1 0.00 0.00 0.00", "Cu2 -1.41 0.82 -1.90", "Cu3 -2.69 2.97 -1.97", "Cu4 1.07 0.81 -1.99", "H 1.24 0.21 0.81", "H -0.08 -1.57 -0.12", "H -1.15 0.32 0.89", "H -2.74 1.54 -1.03", "Cu -0.17 -1.44 -1.90", "Cu -3.93 5.12 -2.03", "Cu 2.33 1.50 -4.04", "Cu 2.35 2.97 -2.01", "Cu -3.94 0.79 -1.98", "Cu -0.15 3.00 -2.01", "Cu -3.94 3.68 -4.05", "Cu -1.43 3.68 -4.03", "Cu -0.18 1.52 -4.05", "Cu -1.43 5.15 -2.01", "Cu 1.08 -0.67 -4.03", "Cu -5.22 2.97 -2.02", "Cu 3.61 0.78 -2.03", "Cu -2.67 1.50 -4.06", "Cu -1.42 -0.66 -4.00", "Cu 2.37 -1.40 -2.04", "Cu -2.71 -1.42 -2.03", "Cu 3.59 5.12 -2.02", "Cu 1.09 3.69 -4.04", "Cu 4.88 1.51 -4.05", "Cu 2.35 -2.85 -4.05", "Cu 3.61 -0.67 -4.05"]}, "run_times": ["the ground state of a slab in VASP, in PBEsol and then RPBE and then r²SCAN (69 atoms): 2,982 s on 16 vCPUs (AMD EPYC).", "a core hole of a slab in VASP, in PBEsol and then RPBE and then r²SCAN, 4 runs (69 atoms): 1,353 to 2,349 s each on 16 vCPUs (AMD EPYC)."]}